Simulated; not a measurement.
{"formula": "Yb3Al5O12", "space_group": "Ia-3d", "property": "magnetic ground state among collinear orders", "method": {"name": "r²SCAN", "program": "dft", "known_error": "On compounds of Ce, Yb and the actinides in our tests, it told rightly whether a magnet has a net moment or is an antiferromagnet in 29 of 41, and gave moments to 30 of 43 that have no magnetic order. Its competing phases and elements may have used any of our builds. Put on one zero, their energies agreed within 0.13 meV per atom in nine of ten, but about one magnetic run in fifty ended in another state."}, "notes": ["The moments are spins alone, and a site's is that within a sphere whose radius is about 0.4 of its atom's shortest bond.", "The values with spin–orbit coupling rest on a further run, with no atom moved and the spins started along c. All the others leave it out.", "r²SCAN binds trivalent Yb too weakly, by about 0.6 eV for each Yb atom beyond its usual error, and divalent YbCl₂ by 0.4, in our tests against measurement. It also puts Yb's filled 4f levels too high, which narrows the gap of a compound of divalent Yb or closes it.", "Beside the open 4f shell of trivalent Ce, Eu or Yb, the gap in r²SCAN usually opens at the 4f levels, and was 4 to 8 times too narrow in our tests on five oxides.", "With spin–orbit coupling a gap in r²SCAN is usually too narrow, so it needn't be nearer the real one than the gap without."], "caution": "Some of these results are doubtful; see the notes after them.", "structure": {"cell": {"a": 11.916}, "sites": [["Yb", "24c", 0.125, 0, 0.25], ["Al", "16a", 0, 0, 0], ["Al", "24d", 0.375, 0, 0.25], ["O", "96h", 0.0301, 0.0519, 0.6493]], "relaxed_in": "r²SCAN", "starting_structure": "a measured one from the Crystallography Open Database"}, "values": {"magnetic_order": "antiferromagnetic", "kind_of_order_is_decided_in_this_method": false, "net_moment_μB_per_formula_unit": 0.0, "site_moments_μB": {"Yb": [0.92, -0.92]}, "with_spin_orbit": {"sizes_of_spin_moments_μB": {"Yb": 0.85}}, "without_it_on_the_same_k_points": {"sizes_of_spin_moments_μB": {"Yb": 0.92}}, "list_of_orders": [{"order": "the ground state's order (spins opposed in none of the Yb–Yb pairs at 3.65 Å and all at 5.57 Å)", "energy_meV_per_magnetic_atom": -0.2}, {"order": "spins opposed in half of the Yb–Yb pairs at 3.65 Å and half at 5.57 Å", "energy_meV_per_magnetic_atom": 0.0}, {"order": "parallel spins", "energy_meV_per_magnetic_atom": 0}, {"order": "spins opposed in 1/4 of the Yb–Yb pairs at 3.65 Å and half at 5.57 Å", "energy_meV_per_magnetic_atom": 0.0}]}, "ground_state": {"method": "r²SCAN", "program": "dft", "energy_above_hull_meV_per_atom": 0}, "notes_on_the_results": {"notes": ["By their coarse meshes of k-points, the list's energies can be several meV off.", "The lowest orders that were compared lie within 1 meV per magnetic atom of each other, so in this method the crystal would order only below about 10 K, if at all, unless other pairs of spins couple more strongly.", "The magnetic order is undecided, since the lowest states are too close to rank with confidence. One of them has a net moment of 3.0 μB per formula unit, and the values are for another. Spins are parallel out to 3.65 Å, and opposed in all of the Yb–Yb pairs at 5.57 Å and in all at 5.96 Å.", "This is the lowest state found from 22 collinear starts. The list's distances and energies, per Yb, are from rougher runs with fewer k-points, on the structure relaxed from parallel spins. With the full k-points, and relaxed only where that promised a gain, this state lies 0.2 meV per Yb below parallel spins. Relaxing this order promised next to no gain, so its structure is the one to which the parallel start relaxed. The gap depends on the order: in r²SCAN and on the same k-points, another state, with a net moment of 3.0 μB per formula unit, has a gap that is 0.09 eV narrower. The list leaves out further states, from +0.1 up.", "The ground state's band edges weren't searched for again with spin–orbit coupling, so its gap with that may be too wide."]}}